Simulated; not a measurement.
{"formula": "Pd7InS2", "space_group": "I4/mmm", "property": "orbital make-up of the electronic states", "method": {"name": "r²SCAN, with Löwdin's projections of the states", "program": "our DFT code", "known_error": "In our tests on 61 crystals, our DFT code and VASP agreed within 0.05 eV on a centre and 1 point on a share nine times in ten, but another choice of orbitals often changes a share by 10 to 60% of itself, and typically moves a centre by 0.1 eV, or by 0.3 for an early metal's d and 0.7 for a metal's p."}, "notes": ["Our DFT code projects the states on free atoms' orbitals, made orthogonal by Löwdin's method, and our own script averages over energy, so counts and shares are approximate.", "A shell's centre is the mean energy of the middle 80% of its filled states, over all its element's atoms, and its marks are the means around their 10% and 90% points. Its count includes its share of the bonds, so a formally empty shell has one too.", "Energies are from the Fermi level, and states are counted down to −12 eV, or −17 for In 5s, In 5p and S 3p. A shell may have gaps between its marks, so its centre is a mean and needn't be a level. Weight in a distant band can pull a mark far out, and the centre too.", "Densities of states are of both spins, and are converged to about 5%, except beside narrow peaks and in dips. Those at the Fermi level are averaged over about 0.1 eV, so beside a steep edge they take in its tail.", "The rest of the states lies in shells that aren't named, such as most elements' outer s, or in no orbital, as between the atoms. Most metals' empty p shells aren't projected on, so their neighbours' counts and shares take in part of that weight.", "These states are calculated without spin–orbit coupling, which would split In 5p."], "structure": {"cell": {"a": 4.034, "c": 19.562}, "sites": [["Pd", "2a", 0, 0, 0], ["Pd", "4d", 0, 0.5, 0.25], ["Pd", "8g", 0, 0.5, 0.1023], ["In", "2b", 0, 0, 0.5], ["S", "4e", 0, 0, 0.1733]], "relaxed_in": "r²SCAN", "starting_structure": "a calculated one from the Alexandria database"}, "values": {"filled_shells": {"Pd 4d": {"electrons_per_atom": 9.3, "centre_eV": -2.95, "lower_mark_eV": -5.2, "upper_mark_eV": -1.2}, "In 5s": {"electrons_per_atom": 1.1, "centre_eV": -6.24, "lower_mark_eV": -8.0, "upper_mark_eV": -1.1}, "In 5p": {"electrons_per_atom": 1.9, "centre_eV": -3.85, "lower_mark_eV": -5.9, "upper_mark_eV": -1.3}, "S 3p": {"electrons_per_atom": 4.4, "centre_eV": -5.93, "lower_mark_eV": -7.3, "upper_mark_eV": -1.0}}, "states_at_the_fermi_level_per_eV_per_atom": 0.59, "mean_states_per_eV_per_atom_in_ranges_from_the_fermi_level": {"−1.5 to 0 eV": 0.7, "−0.3 to 0 eV": 0.64, "0 to 0.3 eV": 0.47, "0 to 1.5 eV": 0.41}, "shares_at_the_fermi_level_percent": {"Pd 4d": 62, "S 3p": 27, "In 5p": 2, "In 5s": 1, "the rest": 8}, "states_at_the_fermi_level_per_eV_per_atom_of_its_element": {"Pd 4d": 0.52, "In 5s": 0.086, "In 5p": 0.091, "S 3p": 0.78}}, "ground_state": {"method": "r²SCAN", "program": "our DFT code", "energy_above_hull_meV_per_atom": 93, "magnetic_order": "none"}, "notes_on_the_results": {"notes": ["Within 1.5 eV of the Fermi level the density of states, per eV and atom and averaged over about 0.1 eV, is highest (0.96) at −1.25 eV. Within 1.5 eV of the Fermi level it is lowest (0.21) at +1.20 eV."]}, "run_times": {"this_property": ["Our DFT code, r²SCAN single point with density of states (10 atoms, 9×9×9 k-mesh, 17×17×17 k-mesh for the density of states): 49 s on 16 vCPUs (Intel Xeon)."]}}